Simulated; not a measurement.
{"formula": "Fe0.75Sn0.25Pt3", "space_group": "Pm-3m", "property": "random alloy", "of": {"alloy": "Fe1-xSnxPt3", "x": 0.25}, "method": {"name": "r²SCAN on a special quasirandom cell of 64 atoms, at 0 K and without the entropy of mixing", "program": "The DFT code, and icet 4.0 for the arrangement", "known_error": "We have no test on such alloys, and in our tests on eight alloys of two metals, the mixing energy missed the measured or fitted one by 17 meV per atom on average, and by 48 in Cu–Au."}, "notes": ["In our tests on metals, r²SCAN made strong magnets' moments 14% too large on average, and gave moments to many that have no magnetic order, which can also shift a mixing energy.", "Spin–orbit coupling is left out, though it is strong on Pt, and can change or remove the moments, and with them the order and any gap.", "The cell holds only 4 Sn atoms, so it is a rough stand-in for a random alloy.", "The distances are means over each shared site's 12 nearest atoms.", "r²SCAN puts the magnetic metals Cr, Fe and Co too low in energy beside many of their compounds, so one that has been made can seem unstable, most of all where that element is among its competing phases. In our tests, the formation energies of CoSb, Co₂P, Zr₂Co, HfCo₂, FeGe, FeSi and Cr₃Si lay about 0.1 to 0.2 eV per atom above measured ones, but those of Pt's alloys with Cr or Fe (CrPt₃, FePt, FePt₃ and Fe₃Pt) lay about as far below. r²SCAN puts grey tin, the reference for Sn, about 0.1 eV per atom too far below white tin, the metal (against the real difference in Mehl et al., arXiv:2010.07168). So a metal's formation energy can be about 0.1 eV too high for each Sn atom, as our fit to measured intermetallics also finds, with a wide scatter. That changes its energy above the hull only where elemental Sn is a competing phase."], "structure": {"cell": {"a": 3.922}, "sites": [[{"Fe": 0.75, "Sn": 0.25}, "1a", 0, 0, 0], ["Pt", "3c", 0, 0.5, 0.5]], "relaxed_in": "r²SCAN", "starting_structure": "one between the relaxed FePt3 and Pt3Sn, both begun in the structure of FePt3, which is a measured one from the Crystallography Open Database"}, "values": {"mixing_energy_meV_per_atom": 12.2, "interaction_parameter_eV_per_shared_site": 0.259, "formation_energy_eV_per_atom": -0.31, "net_spin_moment_μB_per_atom": null, "mean_sizes_of_spin_moments_in_atomic_spheres_μB": {"Fe": 3.63, "Pt": 0.1}, "density_g_per_cm3": 18.08, "volume_Å3_per_atom": 15.08, "volume_above_vegards_law_percent": 0.2, "mean_nearest_neighbour_distances_Å": {"Fe–Pt": 2.76, "Sn–Pt": 2.82}}, "ground_state": {"method": "r²SCAN", "program": "dft", "energy_above_hull_meV_per_atom": 12}, "notes_on_the_results": {"notes": ["The mixing energy takes the end members on the cell's own k-points, and would be 12.4 meV per atom with them on their usual meshes. In our tests on small cells of metals, the k-points left errors of up to 4 meV per atom in the mixing energy.", "The cell's spins were started in the antiferromagnetic order that was found for FePt3. No other start was tried, so a lower state may exist, and a real alloy's spins may be disordered. The mixing energy is taken from each end member's own lowest state, which for Pt3Sn has no moments.", "The cell's net moment of 0.17 μB per atom doesn't count as a value, since it depends on how this one arrangement shares the atoms between the two directions of spin.", "The structure is the supercell's average, in FePt3's symmetry, and the atoms lie up to 0.09 Å from its sites. A learned potential took the relaxation's first steps, and DFT finished it.", "The formation energy is relative to ferromagnetic bcc Fe, grey Sn and fcc Pt."]}, "run_times": {"this_property": ["r²SCAN single point, 9 runs: from 4 s (4 atoms, 686 k-points, light settings) to 11 s (8 atoms, 432 k-points, spin-polarised, light settings) on 4 vCPUs, summing to 79 s.", "r²SCAN single point, 3 runs (spin-polarised): from 13 s (16 atoms, 256 k-points, light settings) to 81 s (16 atoms, 864 k-points) on 16 vCPUs, summing to 2.0 min.", "r²SCAN relaxation (4 atoms, 686 k-points, spin-polarised, 5 steps): 7 s on 4 vCPUs (AMD EPYC).", "r²SCAN relaxation, 3 runs (spin-polarised, 5 steps): from 15 s (4 atoms, 3,456 k-points) to 44 s (8 atoms, 300 k-points) on 16 vCPUs, summing to 90 s.", "r²SCAN single point (4 atoms, 686 k-points, spin-polarised, light settings): 10 s on 4 vCPUs (AMD EPYC).", "r²SCAN single point with band energies (8 atoms, 1,728 k-points, bands at 175 k-points, spin-polarised): 30 s on 16 vCPUs (AMD EPYC).", "r²SCAN single point with density of states (8 atoms, 144 k-points, 1,152-point k-mesh for the density of states, spin-polarised): 19 s on 4 vCPUs (AMD EPYC).", "r²SCAN+SOC single point with density of states (8 atoms, 144 k-points, 1,152-point k-mesh for the density of states): 2.0 min on 16 vCPUs (Intel Xeon).", "The learned potential PET-MAD, first guess at the structure, which DFT may not use (4 atoms): 9 s on 4 vCPUs (AMD EPYC).", "r²SCAN single point, 6 runs: from 5 s (4 atoms, 686 k-points, light settings) to 29 s (8 atoms, 1,000 k-points, spin-polarised) on 4 vCPUs (AMD EPYC), summing to 61 s.", "r²SCAN single point (64 atoms, 5×5×5 k-mesh, spin-polarised): 12 min on 16 vCPUs (AMD EPYC).", "r²SCAN relaxation, 2 runs (4 atoms): 8 s (9×9×9 k-mesh, 5 steps) and 14 s (3,456 k-points, 4 steps) on 4 vCPUs (AMD EPYC).", "r²SCAN relaxation (64 atoms, 48 k-points, spin-polarised, 4 steps): 7.9 min on 16 vCPUs (AMD EPYC).", "r²SCAN single point with band energies (4 atoms, 686 k-points, bands at 140 k-points): 9 s on 4 vCPUs (AMD EPYC).", "The learned potential PET-OMat, relaxations of the shaken end members, with the choice of their supercell (64 atoms): 23 s on 4 vCPUs (AMD EPYC).", "icet and the learned potential PET-OMat, search for a special quasirandom structure, and its relaxation to start DFT from (64 atoms): 21 s on 4 vCPUs (AMD EPYC).", "Together these used 7.2 vCPU-hours.", "Of these, the runs added for a random alloy's supercell (methods run: r²SCAN, a learned potential) used 6.6 vCPU-hours.", "A calculation may also rest on runs that weren't added for it.", "Its runs, timed or not, include those on its pure end members."]}}